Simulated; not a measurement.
{"formula": "RhPd5", "space_group": "P4/mmm", "property": "electric field gradients and quadrupole couplings", "method": {"name": "r²SCAN", "program": "our DFT code", "known_error": "In our tests on 74 crystals, none a known magnet or with a U, 83 quadrupole couplings lay typically 10% from the measured ones, but small ones can be far off, and in four salts with nearly degenerate d orbitals Fe's Mössbauer splittings were mostly 1.6 to 3 times too large."}, "notes": ["The gradients are for atoms at rest. Vzz is the tensor's principal value of largest size. A coupling is the size of eQVzz/h, for the isotope's tabulated quadrupole moment Q (Stone, IAEA, INDC(NDS)-0833, 2021). A site's number counts its element's sites in the structure's order.", "The gradients are those of the magnetic state, whose order, uneven filling of the orbitals or slight distortion can give a site a gradient or an asymmetry that the structure's symmetry forbids. Where it makes a site's atoms differ, the largest is given. An NQR line leaves out the hyperfine field of that order, which would split it.", "The remaining notes are on the crystal's structure and ground state.", "r²SCAN can give a metal moments that are too large, or that the real one lacks, and can choose the wrong order."], "caution": "Some of these results are doubtful; see the notes after them.", "values": {"sites": {"Rh": {"Vzz_1e21_V_per_m2": -2.09, "asymmetry": 0.0}, "Pd1": {"Vzz_1e21_V_per_m2": -0.31, "asymmetry": 0.0, "Vzz_axis": "along c", "isotope": "105Pd", "quadrupole_coupling_size_MHz": 5.02, "highest_NQR_line_MHz": 1.51}, "Pd2": {"Vzz_1e21_V_per_m2": -0.46, "asymmetry": 0.0, "Vzz_axis": "along c", "isotope": "105Pd", "quadrupole_coupling_size_MHz": 7.41, "highest_NQR_line_MHz": 2.22}, "Pd3": {"Vzz_1e21_V_per_m2": 0.05, "asymmetry": 0.0, "Vzz_axis": "along c", "isotope": "105Pd", "quadrupole_coupling_size_MHz": 0.782, "highest_NQR_line_MHz": 0.234}}}, "structure": {"cell": {"a": 2.745, "c": 11.82}, "sites": [["Rh", "1a", 0, 0, 0], ["Pd", "1d", 0.5, 0.5, 0.5], ["Pd", "2g", 0, 0, 0.3323], ["Pd", "2h", 0.5, 0.5, 0.1628]], "relaxed_in": "r²SCAN", "starting_structure": "a calculated one from the Alexandria database"}, "ground_state": {"method": "r²SCAN", "program": "our DFT code", "energy_above_hull_meV_per_atom": 23, "magnetic_order": "ferromagnetic"}, "notes_on_the_results": {"notes": ["At Pd1, a coarser mesh of k-points changes the gradient by 11%.", "At Pd2, a coarser mesh of k-points changes the gradient by 8%.", "At Pd3, a coarser mesh of k-points changes the gradient by 16%.", "By Löwdin's projections, Pd1's d orbitals hold 9.28 electrons, and dxy + dx²−y² − (dxz + dyz)/2 − dz² is −0.01, with z along the axis of Vzz; Pd2's d orbitals hold 9.29 electrons, and dxy + dx²−y² − (dxz + dyz)/2 − dz² is −0.02, with z along the axis of Vzz; Pd3's d orbitals hold 9.23 electrons, and dxy + dx²−y² − (dxz + dyz)/2 − dz² is +0.01, with z along the axis of Vzz. These counts move charge from anions to cations, so they compare only between sites with like neighbours, and to about 0.03 electron. A positive imbalance makes Vzz more positive, but uneven p orbitals, which aren't counted, often outweigh it.", "The gradient at Pd1, Pd2 and Pd3 is what is left of large parts that cancel. In our repeats of gradients over 0.3 × 10²¹ V/m² that passed our other checks, our DFT code's and VASP's sizes differed by over a quarter at 3 of 36 sites of Pd and 12 of 55 of Pt.", "At Rh, a coarser mesh of k-points may change the gradient by up to a quarter, or by 0.04 × 10²¹ V/m² where it is small.", "The remaining notes are on the crystal's structure and ground state.", "The ground state leaves out spin–orbit coupling, which is strong on Rh, and can change or remove the moments, and with them the order and any gap."]}, "run_times": {"this_property": ["Our DFT code, r²SCAN single point with electric field gradients, 2 runs (6 atoms, spin-polarised): 22 s (2,048 k-points) and 39 s (4,410 k-points) on 16 vCPUs (AMD EPYC).", "Our DFT code, r²SCAN single point (6 atoms, 1,296 k-points, spin-polarised): 72 s on 4 vCPUs (AMD EPYC).", "Together these used 21 vCPU-minutes."]}}